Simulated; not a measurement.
{"formula": "MnSc3Hf3N8", "space_group": "R-3m", "property": "relaxed structure and formation energy", "method": {"name": "r²SCAN", "program": "dft", "known_error": "On magnetic metals in our tests, it missed measured formation enthalpies by 0.08 eV per atom and volumes by 2% on average. Its competing phases and elements may have used any of our builds. Put on one zero, their energies agreed within 0.13 meV per atom in nine of ten, but about one magnetic run in fifty ended in another state."}, "notes": ["A learned potential took the relaxation's first steps, and DFT finished it. No distortion of lower symmetry was looked for, except any that an order of spins or orbitals brings, so the crystal may be unstable against one.", "The values with spin–orbit coupling rest on a further run, with no atom moved and the spins started along c. All the others leave it out.", "The hull is built from a list of measured and predicted phases of these elements, in the same method. Most of those were relaxed by a learned potential and then loosely by DFT, which in a few left the potential's cell as it was.", "In our tests the cohesive energies of 22 transition metals missed by 0.4 eV per atom on average, and a compound carries its elements' errors in proportion.", "The states at the Fermi level are averaged over about 0.1 eV.", "A label such as N1 counts that element's sites, in the structure's order.", "Our list of phases has no other structure of this formula, so none was compared.", "r²SCAN can give a metal moments that are too large, or that the real one lacks, and can choose the wrong order."], "caution": "Some of these results are doubtful; see the notes after them.", "structure": {"cell": {"a": 6.271, "c": 15.449}, "sites": [["Mn", "3a", 0, 0, 0], ["Sc", "9d", 0.5, 0, 0.5], ["Hf", "9e", 0.5, 0, 0], ["N", "6c", 0, 0, 0.2513], ["N", "18h", 0.1565, 0.8435, 0.0758]], "relaxed_in": "r²SCAN", "before_relaxation": {"source": "a calculated one from the Alexandria database", "space_group": "R-3m", "cell": {"a": 6.292, "c": 15.513}, "sites": [["Mn", "3a", 0, 0, 0], ["Sc", "9d", 0.5, 0, 0.5], ["Hf", "9e", 0.5, 0, 0], ["N", "6c", 0, 0, 0.2514], ["N", "18h", 0.1574, 0.8426, 0.0761]]}}, "values": {"formation_energy_eV_per_atom": -1.783, "energy_above_hull_meV_per_atom": 49, "cohesive_energy_eV_per_atom": 6.63, "band_gap_eV": 0.0, "states_at_fermi_level_per_eV_per_atom": 0.11, "unenhanced_sommerfeld_coefficient_mJ_per_K2_per_mol_of_atoms": 0.27, "density_g_per_cm3": 7.93, "volume_Å3_per_atom": 11.69, "magnetic_order": "antiferromagnetic", "kind_of_order_is_decided_in_this_method": false, "net_moment_μB_per_formula_unit": 0.0, "formation_energy_with_spin_orbit_eV_per_atom": -1.782, "band_gap_with_spin_orbit_eV": 0.0, "states_at_fermi_level_with_spin_orbit_per_eV_per_atom": 0.11, "dimensions_of_bonding": 3, "is_polar": false, "nearest_neighbours_Å": {"Mn–N": 2.06, "Hf–N": 2.2, "Sc–N": 2.23}, "neighbours": {"Mn": "6 N at 2.06 Å, 6 Hf at 3.14 Å and 6 Sc at 3.15 Å [MnN₆ octahedron]", "Sc": "6 N (2 at 2.23 and 4 at 2.25 Å), 4 Sc at 3.14 Å, 4 Hf at 3.15 Å and 2 Mn at 3.15 Å [ScN₆ octahedron, angles 82 to 98°]", "Hf": "6 N (4 at 2.20 and 2 at 2.21 Å), 2 Mn at 3.14 Å, 4 Hf at 3.14 Å and 4 Sc at 3.15 Å [HfN₆ octahedron, angles 82 to 98°]", "N1": "3 Hf at 2.21 Å and 3 Sc at 2.23 Å", "N2": "1 Mn at 2.06 Å, 2 Hf at 2.20 Å and 2 Sc at 2.25 Å"}, "lowest_mixture_of_other_formulas": [{"formula": "Sc5HfN6", "space_group": "C2/m", "share_of_atoms": 0.48, "formation_energy_eV_per_atom": -2.196, "structure_is_from": "Alexandria"}, {"formula": "Hf3N4", "space_group": "Pnma", "share_of_atoms": 0.373, "formation_energy_eV_per_atom": -1.873, "structure_is_from": "the Materials Project"}, {"formula": "MnN", "space_group": "Fm-3m", "share_of_atoms": 0.133, "formation_energy_eV_per_atom": -0.587, "structure_is_from": "the Materials Project"}, {"formula": "N2", "space_group": "Pa-3", "share_of_atoms": 0.013, "formation_energy_eV_per_atom": -0.016, "structure_is_from": "the Materials Project"}], "energy_above_that_mixture_meV_per_atom": 49}, "notes_on_the_results": {"notes": ["Through its 6 N, Mn shares edges with 6 Sc and 6 Hf. Through its 6 N, Sc shares edges with 2 Mn, 4 Sc and 4 Hf, and corners with 6 Hf. Through its 6 N, Hf shares edges with 2 Mn, 4 Sc and 4 Hf, and corners with 6 Sc.", "The formation energy is relative to antiferromagnetic δ-Mn (lower in r²SCAN than its usual form), hcp Sc (ferromagnetic in r²SCAN, unlike the real metal; the moments lower that metal by about 40 meV per Sc atom), hcp Hf and N₂ molecules.", "The magnetic order is undecided, since the lowest states are too close to rank with confidence."]}, "run_times": {"relaxation_and_ground_state": ["The learned potential PET-OMat, first guess at the structure, which DFT may not use (15 atoms): 7 s on 4 vCPUs (AMD EPYC).", "r²SCAN single point, 5 runs (15 atoms): from 8 s (6×6×6 k-mesh, light settings) to 20 s (6×6×6 k-mesh, spin-polarised, light settings) on 4 vCPUs (AMD EPYC), summing to 72 s.", "r²SCAN single point, 8 runs (spin-polarised): from 11 s (30 atoms, 98 k-points, light settings) to 61 s (30 atoms, 256 k-points) on 16 vCPUs (AMD EPYC), summing to 3.4 min.", "r²SCAN relaxation (15 atoms, 6×6×6 k-mesh, spin-polarised, 6 steps): 17 s on 16 vCPUs (AMD EPYC).", "r²SCAN single point with band energies (30 atoms, 256 k-points, bands at 182 k-points, spin-polarised): 2.0 min on 16 vCPUs (AMD EPYC).", "r²SCAN single point with density of states (30 atoms, 64 k-points, 512-point k-mesh for the density of states, spin-polarised): 66 s on 16 vCPUs (AMD EPYC).", "r²SCAN+SOC single point with density of states (30 atoms, 64 k-points, 512-point k-mesh for the density of states): 2.0 min on 16 vCPUs (AMD EPYC).", "Together these used 2.5 vCPU-hours."]}}